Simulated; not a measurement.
{"material": "amorphous Al₅₄Y₃₂Sr₁₄ oxynitride with 12% N", "nominal_atomic_percent": {"Al": 22.99, "N": 6.89, "O": 50.54, "Sr": 5.96, "Y": 13.62}, "how_its_cells_were_made": "The learned potential PET-MAD-S 1.6 cooled 6 melts of about 101 atoms (starting temperature 3500 to 4100 K) at 78 to 91 K/ps, with its pressure corrected to DFT's, to 45% of their starting temperature, and then to 300 K in a few ps. VASP, in r²SCAN+rVV10 without spin, then relaxed each glass's atoms and volume at 0 K. Springs kept the hot anions from pairing. So fast a quench leaves more disorder than a real glass has, and the composition may really crystallise or unmix.", "cell": "Number 3 of 6. One cell's values scatter about the glass's.", "atoms_in_the_cell": {"Al": 24, "N": 7, "O": 51, "Sr": 6, "Y": 13}, "structure": {"method": "A learned potential's quench, last relaxed in r²SCAN+rVV10 by our DFT code.", "cubic_cell_side_angstrom": 10.911, "positions_angstrom": {"Al": [[10.03, 8.51, 7.68], [9.77, 9.65, 1.87], [2.77, 1.75, 9.38], [1.89, 9.71, 8.84], [8.26, 0.32, 3.74], [4.88, 6.02, 1.29], [2.69, 7.95, 2.95], [4.64, 9.15, 0.73], [2.69, 5.08, 9.9], [1.37, 9.08, 6.1], [3.35, 2.53, 2.74], [6.39, 3.62, 2.78], [4.24, 3.06, 0.53], [1.78, 4.07, 4.86], [0.46, 4.11, 8.71], [8.91, 10.56, 8.7], [3.99, 8.65, 5.86], [8.0, 6.37, 8.35], [6.24, 2.2, 5.42], [3.32, 2.32, 6.25], [9.89, 9.68, 5.16], [2.96, 5.61, 7.21], [7.42, 5.23, 5.48], [1.9, 9.85, 0.47]], "N": [[6.4, 3.9, 4.64], [10.6, 3.58, 7.14], [2.03, 0.24, 10.01], [9.85, 1.15, 8.67], [8.95, 8.09, 1.43], [5.09, 2.49, 2.06], [3.13, 9.3, 1.76]], "O": [[8.91, 9.72, 6.92], [9.43, 8.95, 9.34], [6.75, 1.03, 4.14], [0.37, 10.39, 1.24], [4.12, 6.89, 6.44], [8.03, 6.3, 10.08], [1.77, 2.43, 5.41], [4.42, 2.2, 9.9], [5.42, 7.5, 0.47], [10.09, 4.06, 9.93], [0.2, 2.48, 2.43], [1.27, 6.94, 2.68], [1.42, 5.58, 8.3], [6.81, 2.16, 7.09], [0.6, 10.57, 5.47], [2.59, 2.9, 1.17], [7.95, 3.09, 2.14], [10.52, 9.37, 3.48], [4.69, 9.58, 9.94], [10.71, 8.1, 5.84], [5.19, 9.38, 7.04], [9.97, 5.19, 1.86], [9.62, 6.8, 7.83], [0.33, 4.64, 4.15], [5.18, 9.07, 4.55], [7.31, 3.19, 10.05], [1.76, 8.53, 10.14], [4.6, 1.51, 5.44], [3.86, 5.79, 8.77], [3.04, 4.04, 3.62], [2.86, 0.98, 3.28], [6.83, 7.66, 8.2], [8.98, 5.54, 4.77], [0.52, 9.57, 7.76], [5.93, 9.97, 1.64], [6.53, 6.7, 5.1], [2.77, 9.0, 7.31], [8.75, 0.17, 2.05], [2.02, 5.59, 5.71], [4.23, 4.8, 0.15], [1.65, 5.67, 0.18], [2.78, 1.42, 7.64], [9.6, 1.16, 4.55], [8.19, 9.56, 4.46], [1.96, 3.37, 9.45], [7.39, 10.59, 9.58], [6.31, 5.26, 2.0], [2.54, 8.61, 4.74], [7.55, 5.03, 7.28], [4.07, 6.68, 2.79], [3.81, 4.03, 6.63]], "Sr": [[10.75, 7.04, 10.5], [0.06, 1.66, 0.05], [5.42, 0.42, 8.34], [6.99, 1.18, 0.66], [5.58, 4.01, 8.53], [6.7, 7.91, 2.89]], "Y": [[1.23, 4.65, 1.97], [10.71, 5.63, 6.24], [4.64, 7.9, 8.64], [9.55, 3.35, 3.62], [10.13, 6.96, 3.17], [8.36, 4.6, 0.47], [8.64, 2.93, 8.27], [7.55, 8.49, 10.55], [4.79, 10.9, 3.41], [6.93, 8.66, 6.11], [0.38, 1.35, 6.97], [4.55, 5.53, 4.7], [0.76, 0.55, 3.37]]}}, "density": {"method": "The volume that VASP's r²SCAN+rVV10 gave after the learned potential's quench.", "known_error": "It was 4% from the measured density (root mean square) in 45 oxide glasses and dense films.", "g_per_cm3": 4.15}, "thermal_conductivity": {"method": "Calculated by the harmonic theory of Allen and Feldman, in r²SCAN+rVV10 without spin, by our plane-wave PAW DFT code. That relaxed the cell's atoms again at its volume, to 0.003 eV/Å, and found its force constants by perturbation theory, at 500 eV and Γ. They were interpolated to 4×4×4 wavevectors, with the long-ranged forces of the Born charges. A mode's diffusivity sums its couplings to the others by the heat flux, and we gave that sum's delta function a Gaussian's standard deviation of 1.2 meV, which is four spacings of the lower half of the modes. The modes have Bose–Einstein statistics, and the structure is frozen at every temperature. Anharmonicity, the long free paths of sound waves, any electrons' heat and a film's interfaces are left out.", "known_error": "It usually reads low, and it failed its check on films. For about 55 bulk oxide glasses at room temperature, it gave a median 0.8 of the measured value, and 0.65 to 1.1 for eight in ten. About a quarter of those were measured as diffusivities, which we multiplied by our own heat capacities. For 19 oxide and nitride films the median was 0.8 too, but that range was 0.5 to 1.6, and it predicted the changes between one laboratory's films no better than assuming none. In–Zn and In–Ga–Zn oxides read 0.45 to 0.75, and no oxide of Hf or Zr could be checked. Other temperatures are nearly unchecked, and the cold values can be much lower still, as Si₃N₄'s was at 100 K.", "at_300_k_w_per_m_k": 0.914, "along_x_y_and_z_at_300_k_w_per_m_k": [0.902, 0.828, 1.01], "by_temperature_w_per_m_k": {"100 K": 0.445, "150 K": 0.625, "200 K": 0.755, "250 K": 0.848, "300 K": 0.914, "400 K": 0.999, "500 K": 1.05, "600 K": 1.08}}, "dielectric_response": {"method": "Perturbation theory in r²SCAN+rVV10 by our DFT code, on a shifted 2×2×2 mesh, with the ions' part from the harmonic modes at Γ. One soft mode can dominate that part in a cell.", "known_error": "These weren't themselves checked against measurements. In 356 oxide cells both constants were a median 2% above those of a method in VASP, whose static constant erred by about 25% against measured oxides. That one was 1.6 to 1.8 times too high for five of nine films with much La or Zr, and only 0.4 to 0.6 of the four highest measured constants, those of Nb₂O₅, SrTa₂O₆, LaLuO₃ and a bismuth borate.", "electronic_dielectric_constant": 3.48, "static_dielectric_constant": 12.8, "mean_born_charges_e": {"Al": 2.61, "N": -2.4, "O": -2.11, "Sr": 2.48, "Y": 3.6}}, "run_times": ["r²SCAN+rVV10 relaxation, perturbation theory with a field and Allen–Feldman sums in our DFT code (101 atoms): 417 s on 16 vCPUs (AMD EPYC)."]}